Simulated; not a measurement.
{"formula": "PbTiO3", "space_group": "P2_1/c", "property": "spin–orbit splittings at the band edges", "method": {"name": "r²SCAN with spin–orbit coupling", "program": "dft", "known_error": "In our tests on 11 semiconductors with no atom heavier than tellurium, r²SCAN's split-off energies were typically 5% under the measured ones (in Carrier and Wei, arXiv:cond-mat/0403409), while its gaps are usually too narrow, and its spin splittings have had only one test against measurement (Sakano et al., arXiv:1205.3005)."}, "notes": ["The bands, and so the gap, were made self-consistent with spin–orbit coupling, with no atom moved.", "The crystal has an inversion, which with time reversal keeps every level twofold, so no band's spins are split.", "Coordinates of k are in the reciprocal axes of the conventional cell.", "The remaining notes are on the crystal's structure and ground state.", "The gap in r²SCAN is typically 20 to 30% too narrow, by our tests.", "With spin–orbit coupling a gap in r²SCAN is usually too narrow, so it needn't be nearer the real one than the gap without."], "caution": "The crystal's structure or ground state is in some doubt; see the notes after the results.", "structure": {"cell": {"a": 7.56, "b": 6.72, "c": 6.777, "beta": 113.45}, "sites": [["Pb", "4e", 0.0996, 0.2441, 0.0085], ["Ti", "4e", 0.3326, 0.631, 0.9206], ["O", "4e", 0.0609, 0.5485, 0.8186], ["O", "4e", 0.2968, 0.7395, 0.6565], ["O", "4e", 0.388, 0.1417, 0.4399]], "relaxed_in": "r²SCAN", "starting_structure": "a calculated one from the Alexandria database"}, "values": {"r²SCAN_gap_without_the_coupling_eV": 2.57, "r²SCAN_gap_with_the_coupling_eV": 2.35, "valence_top_at": "Γ", "conduction_bottom_at": "zone-boundary point k = (0.5, 0, 0)", "valence_spin_splitting_meV": 0, "valence_spin_splitting_coefficient_α_eV_Å": 0, "conduction_spin_splitting_meV": 0, "conduction_spin_splitting_coefficient_α_eV_Å": 0}, "ground_state": {"method": "r²SCAN", "program": "dft", "energy_above_hull_meV_per_atom": 123, "magnetic_order": "none"}, "notes_on_the_results": {"notes": ["Without the coupling, neither edge is a threefold level that lies clear of the other bands, so no split-off energy is given.", "The remaining notes are on the crystal's structure and ground state.", "The crystal lies 123 meV per atom above another structure of this formula, a measured one (COD 2107521) in space group P4mm."]}, "run_times": {"this_property": ["r²SCAN+SOC single point with band energies (20 atoms, 36 k-points, with a search for the band edges over many further k-points): 18 s on 16 vCPUs (Intel Xeon)."]}}